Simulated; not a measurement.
{"formula": "Na5Tm4Si4O16F", "space_group": "I-4", "property": "infrared spectrum", "method": {"name": "r²SCAN, from the harmonic vibrations at Γ and the Born charges", "program": "our DFT code", "known_error": "In our tests of r²SCAN on 200 measured infrared and Raman lines of 41 crystals, half of the frequencies were within 1.6% and nine in ten within 7%, soft ones worst, but no intensity was compared with a measurement; none of those tests used our PAW files with 4f in the core."}, "notes": ["By symmetry, the optical modes are 21A, seen in Raman spectra alone; and 22B + 22E, seen in both Raman and infrared spectra.", "Only a few kinds of bond are examined in naming a mode's motion, so it may also stretch others.", "The lines are at their harmonic, transverse frequencies. Stability away from Γ wasn't calculated. Intensities are areas, averaged over directions and for a mole of the formula as it's written. A relative one has the largest as 100, and is null where symmetry forbids the line. Brackets give the direction of the field that is absorbed. Only the main shares of the kinetic energy are given.", "The remaining notes are on the crystal's structure and ground state.", "Tm is calculated as trivalent, with its 4f electrons held in the core, so their moment and levels are left out. Its PAW file is pslibrary's, regenerated with an added f projector that was set by agreement with VASP.", "Tm's empty 4f level may really lie below the conduction band, and narrow the gap.", "The gap in r²SCAN is usually too narrow, unless a real 4f level lies inside it."], "structure": {"cell": {"a": 11.402, "c": 5.354}, "sites": [["Na", "2a", 0, 0, 0], ["Na", "8g", 0.0894, 0.3949, 0.4917], ["Tm", "8g", 0.115, 0.8187, 0.4755], ["Si", "8g", 0.1045, 0.2468, 0.9883], ["O", "8g", 0.0329, 0.205, 0.7405], ["O", "8g", 0.0489, 0.1851, 0.2347], ["O", "8g", 0.1112, 0.3886, 0.0151], ["O", "8g", 0.204, 0.7617, 0.0724], ["F", "2b", 0, 0, 0.5]], "relaxed_in": "r²SCAN", "starting_structure": "a calculated one from the Materials Project"}, "values": {"infrared_active_lines": 44, "strongest_line_cm-1": 938, "its_intensity_km_per_mol": 2477, "total_intensity_km_per_mol": 17218, "highest_polar_longitudinal_frequency_cm-1": 1042, "lines": [{"frequency_cm-1": 89, "symmetry": "B (∥ c)", "relative_intensity": 0, "raman_active": true, "kinetic_energy": "Na 63%, Tm 26%"}, {"frequency_cm-1": 90, "symmetry": "E (⊥ c)", "relative_intensity": 0, "raman_active": true, "kinetic_energy": "Tm 77%, O 18%"}, {"frequency_cm-1": 102, "symmetry": "B (∥ c)", "relative_intensity": 9, "raman_active": true, "kinetic_energy": "Na 53%, Tm 36%"}, {"frequency_cm-1": 104, "symmetry": "A", "relative_intensity": null, "raman_active": true, "kinetic_energy": "Tm 78%, O 19%"}, {"frequency_cm-1": 110, "symmetry": "A", "relative_intensity": null, "raman_active": true, "kinetic_energy": "Tm 85%"}, {"frequency_cm-1": 113, "symmetry": "E (⊥ c)", "relative_intensity": 0, "raman_active": true, "kinetic_energy": "Na 89%"}, {"frequency_cm-1": 120, "symmetry": "B (∥ c)", "relative_intensity": 7, "raman_active": true, "kinetic_energy": "Na 64%, Tm 26%"}, {"frequency_cm-1": 130, "symmetry": "E (⊥ c)", "relative_intensity": 0, "raman_active": true, "kinetic_energy": "Tm 55%, Na 28%"}, {"frequency_cm-1": 131, "symmetry": "A", "relative_intensity": null, "raman_active": true, "kinetic_energy": "O 49%, Na 32%, Tm 17%"}, {"frequency_cm-1": 153, "symmetry": "B (∥ c)", "relative_intensity": 0, "raman_active": true, "kinetic_energy": "Tm 52%, Na 32%"}, {"frequency_cm-1": 155, "symmetry": "A", "relative_intensity": null, "raman_active": true, "kinetic_energy": "Tm 82%"}, {"frequency_cm-1": 159, "symmetry": "A", "relative_intensity": null, "raman_active": true, "kinetic_energy": "Na 56%, O 37%"}, {"frequency_cm-1": 162, "symmetry": "E (⊥ c)", "relative_intensity": 4, "raman_active": true, "kinetic_energy": "Na 46%, O 29%, Tm 18%"}, {"frequency_cm-1": 164, "symmetry": "B (∥ c)", "relative_intensity": 1, "raman_active": true, "kinetic_energy": "O 60%, F 25%", "motion": "turns SiO₄ groups"}, {"frequency_cm-1": 174, "symmetry": "E (⊥ c)", "relative_intensity": 24, "raman_active": true, "kinetic_energy": "Na 47%, O 24%"}, {"frequency_cm-1": 180, "symmetry": "B (∥ c)", "relative_intensity": 8, "raman_active": true, "kinetic_energy": "O 57%, Na 28%"}, {"frequency_cm-1": 184, "symmetry": "A", "relative_intensity": null, "raman_active": true, "kinetic_energy": "O 71%, Na 17%"}, {"frequency_cm-1": 186, "symmetry": "E (⊥ c)", "relative_intensity": 0, "raman_active": true, "kinetic_energy": "O 56%, Na 22%, Tm 19%"}, {"frequency_cm-1": 186, "symmetry": "A", "relative_intensity": null, "raman_active": true, "kinetic_energy": "Na 75%, O 19%"}, {"frequency_cm-1": 195, "symmetry": "B (∥ c)", "relative_intensity": 40, "raman_active": true, "kinetic_energy": "O 63%, Tm 23%", "motion": "stretches Tm–O"}, {"frequency_cm-1": 203, "symmetry": "E (⊥ c)", "relative_intensity": 25, "raman_active": true, "kinetic_energy": "Na 47%, O 25%, Tm 18%"}, {"frequency_cm-1": 217, "symmetry": "E (⊥ c)", "relative_intensity": 5, "raman_active": true, "kinetic_energy": "O 50%, Na 29%"}, {"frequency_cm-1": 221, "symmetry": "A", "relative_intensity": null, "raman_active": true, "kinetic_energy": "O 52%, Na 21%, Si 21%", "motion": "shifts SiO₄ groups"}, {"frequency_cm-1": 223, "symmetry": "B (∥ c)", "relative_intensity": 2, "raman_active": true, "kinetic_energy": "Na 38%, O 35%, Tm 24%"}, {"frequency_cm-1": 235, "symmetry": "E (⊥ c)", "relative_intensity": 29, "raman_active": true, "kinetic_energy": "O 55%, Na 16%"}, {"frequency_cm-1": 238, "symmetry": "B (∥ c)", "relative_intensity": 4, "raman_active": true, "kinetic_energy": "O 43%, Si 20%, Na 18%", "motion": "shifts SiO₄ groups"}, {"frequency_cm-1": 249, "symmetry": "E (⊥ c)", "relative_intensity": 13, "raman_active": true, "kinetic_energy": "Na 52%, O 39%"}, {"frequency_cm-1": 250, "symmetry": "B (∥ c)", "relative_intensity": 0, "raman_active": true, "kinetic_energy": "Na 70%, O 24%"}, {"frequency_cm-1": 250, "symmetry": "A", "relative_intensity": null, "raman_active": true, "kinetic_energy": "O 67%, Na 17%"}, {"frequency_cm-1": 259, "symmetry": "A", "relative_intensity": null, "raman_active": true, "kinetic_energy": "O 60%, Na 23%", "motion": "stretches Tm–O"}, {"frequency_cm-1": 274, "symmetry": "E (⊥ c)", "relative_intensity": 47, "raman_active": true, "kinetic_energy": "O 65%", "motion": "stretches Tm–O"}, {"frequency_cm-1": 277, "symmetry": "B (∥ c)", "relative_intensity": 13, "raman_active": true, "kinetic_energy": "O 63%, F 22%", "motion": "turns SiO₄ groups"}, {"frequency_cm-1": 283, "symmetry": "B (∥ c)", "relative_intensity": 0, "raman_active": true, "kinetic_energy": "O 62%, F 28%"}, {"frequency_cm-1": 283, "symmetry": "A", "relative_intensity": null, "raman_active": true, "kinetic_energy": "O 46%, Na 35%, Si 18%", "motion": "shifts SiO₄ groups"}, {"frequency_cm-1": 305, "symmetry": "A", "relative_intensity": null, "raman_active": true, "kinetic_energy": "O 80%", "motion": "turns SiO₄ groups"}, {"frequency_cm-1": 312, "symmetry": "E (⊥ c)", "relative_intensity": 2, "raman_active": true, "kinetic_energy": "O 89%", "motion": "turns SiO₄ groups"}, {"frequency_cm-1": 322, "symmetry": "B (∥ c)", "relative_intensity": 0, "raman_active": true, "kinetic_energy": "O 65%, Si 28%", "motion": "shifts SiO₄ groups"}, {"frequency_cm-1": 331, "symmetry": "E (⊥ c)", "relative_intensity": 1, "raman_active": true, "kinetic_energy": "F 59%, O 29%"}, {"frequency_cm-1": 385, "symmetry": "B (∥ c)", "relative_intensity": 0, "raman_active": true, "kinetic_energy": "O 91%", "motion": "bends SiO₄ groups"}, {"frequency_cm-1": 387, "symmetry": "A", "relative_intensity": null, "raman_active": true, "kinetic_energy": "O 97%", "motion": "bends SiO₄ groups"}, {"frequency_cm-1": 395, "symmetry": "E (⊥ c)", "relative_intensity": 0, "raman_active": true, "kinetic_energy": "O 94%", "motion": "bends SiO₄ groups"}, {"frequency_cm-1": 419, "symmetry": "B (∥ c)", "relative_intensity": 0, "raman_active": true, "kinetic_energy": "O 93%", "motion": "bends SiO₄ groups"}, {"frequency_cm-1": 424, "symmetry": "A", "relative_intensity": null, "raman_active": true, "kinetic_energy": "O 98%", "motion": "bends SiO₄ groups"}, {"frequency_cm-1": 447, "symmetry": "E (⊥ c)", "relative_intensity": 0, "raman_active": true, "kinetic_energy": "O 88%", "motion": "bends SiO₄ groups"}, {"frequency_cm-1": 492, "symmetry": "B (∥ c)", "relative_intensity": 6, "raman_active": true, "kinetic_energy": "O 65%, Si 33%", "motion": "bends SiO₄ groups"}, {"frequency_cm-1": 496, "symmetry": "A", "relative_intensity": null, "raman_active": true, "kinetic_energy": "O 71%, Si 27%", "motion": "bends SiO₄ groups"}, {"frequency_cm-1": 509, "symmetry": "E (⊥ c)", "relative_intensity": 56, "raman_active": true, "kinetic_energy": "O 69%, Si 29%", "motion": "bends SiO₄ groups"}, {"frequency_cm-1": 523, "symmetry": "A", "relative_intensity": null, "raman_active": true, "kinetic_energy": "O 73%, Si 26%", "motion": "bends SiO₄ groups"}, {"frequency_cm-1": 526, "symmetry": "B (∥ c)", "relative_intensity": 10, "raman_active": true, "kinetic_energy": "O 67%, Si 31%", "motion": "bends SiO₄ groups"}, {"frequency_cm-1": 541, "symmetry": "E (⊥ c)", "relative_intensity": 16, "raman_active": true, "kinetic_energy": "O 74%, Si 25%", "motion": "bends SiO₄ groups"}, {"frequency_cm-1": 553, "symmetry": "A", "relative_intensity": null, "raman_active": true, "kinetic_energy": "O 75%, Si 24%", "motion": "bends SiO₄ groups"}, {"frequency_cm-1": 572, "symmetry": "E (⊥ c)", "relative_intensity": 0, "raman_active": true, "kinetic_energy": "O 85%", "motion": "bends SiO₄ groups"}, {"frequency_cm-1": 575, "symmetry": "B (∥ c)", "relative_intensity": 2, "raman_active": true, "kinetic_energy": "O 88%", "motion": "bends SiO₄ groups"}, {"frequency_cm-1": 868, "symmetry": "A", "relative_intensity": null, "raman_active": true, "kinetic_energy": "O 90%", "motion": "stretches Si–O"}, {"frequency_cm-1": 870, "symmetry": "B (∥ c)", "relative_intensity": 4, "raman_active": true, "kinetic_energy": "O 92%", "motion": "stretches Si–O"}, {"frequency_cm-1": 878, "symmetry": "E (⊥ c)", "relative_intensity": 23, "raman_active": true, "kinetic_energy": "O 92%", "motion": "stretches Si–O"}, {"frequency_cm-1": 907, "symmetry": "E (⊥ c)", "relative_intensity": 73, "raman_active": true, "kinetic_energy": "O 66%, Si 34%", "motion": "stretches Si–O antisymmetrically"}, {"frequency_cm-1": 914, "symmetry": "A", "relative_intensity": null, "raman_active": true, "kinetic_energy": "O 67%, Si 33%", "motion": "stretches Si–O antisymmetrically"}, {"frequency_cm-1": 918, "symmetry": "B (∥ c)", "relative_intensity": 53, "raman_active": true, "kinetic_energy": "O 62%, Si 38%", "motion": "stretches Si–O antisymmetrically"}, {"frequency_cm-1": 932, "symmetry": "A", "relative_intensity": null, "raman_active": true, "kinetic_energy": "O 58%, Si 42%", "motion": "stretches Si–O antisymmetrically"}, {"frequency_cm-1": 938, "symmetry": "B (∥ c)", "relative_intensity": 100, "raman_active": true, "kinetic_energy": "O 58%, Si 42%", "motion": "stretches Si–O antisymmetrically"}, {"frequency_cm-1": 940, "symmetry": "E (⊥ c)", "relative_intensity": 40, "raman_active": true, "kinetic_energy": "O 58%, Si 42%", "motion": "stretches Si–O antisymmetrically"}, {"frequency_cm-1": 975, "symmetry": "E (⊥ c)", "relative_intensity": 72, "raman_active": true, "kinetic_energy": "O 58%, Si 41%", "motion": "stretches Si–O antisymmetrically"}, {"frequency_cm-1": 983, "symmetry": "B (∥ c)", "relative_intensity": 0, "raman_active": true, "kinetic_energy": "O 60%, Si 40%", "motion": "stretches Si–O antisymmetrically"}, {"frequency_cm-1": 986, "symmetry": "A", "relative_intensity": null, "raman_active": true, "kinetic_energy": "O 58%, Si 42%", "motion": "stretches Si–O antisymmetrically"}]}, "ground_state": {"method": "r²SCAN", "program": "our DFT code", "energy_above_hull_meV_per_atom": 7, "magnetic_order_without_4f_moments": "none"}, "notes_on_the_results": {"notes": ["The Born charges, as means over directions and each element's atoms, are 1.12 for Na, 3.64 for Tm, 2.94 for Si, −1.91 for O and −1.40 for F. A line's dipole needn't follow from the mean Born charges, since their principal values run from 2.31 to 3.37 for Si, from −2.89 to −1.20 for O and from −1.63 to −0.93 for F."]}, "run_times": {"this_property": ["Our DFT code, r²SCAN DFPT Γ-point phonons, permittivity and Born charges with their ground state (30 atoms, 24 k-points): 18 min on 16 vCPUs (Intel Xeon)."]}}